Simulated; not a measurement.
{"film": "amorphous In–Si oxide (In:Si = 14:1)", "defect": "one added H", "series": "Added H atoms in amorphous In–Si oxide (In:Si = 14:1), from site to site", "method": "Plane-wave PAW DFT in our DFT code, at the one k-point (¼, ¼, ¼) and at the film's own fixed lattice. r²SCAN found the structures, with the middle of a smooth cutoff at 330 eV in the searches and then at 540 eV. HSE06, DD-PBE0 and HISS are single points at those structures, at 510 eV. DD-PBE0 has 1/ε∞ = 0.252 of exact exchange, by the film's calculated ε∞, and HISS is a double range-separated hybrid. An even number of electrons was relaxed without spin, and then tested for a lower magnetic state in r²SCAN, but in the hybrids only at saddles with a narrow gap. \"HSE06, relaxed\" is no single point, but has each structure converged again in HSE06. At each charge DFT relaxed starting structures about the site, and for a full shell that stayed there a learned potential proposed more. The lowest form at the site was taken, which needn't be the lowest in the cell. Where hops were searched, it then settled, step by step, into any lower minimum that it reaches with its electrons kept, either over less than 0.2 eV or, if that minimum is no hop away, by a way no higher than its lowest hop. Values are for the settled form unless they say otherwise. H was searched throughout one sphere, of radius 3.5 Å about an O, so its forms lie at different places. At +1 it's a hydroxyl. At −1 it was searched as H⁻ on metal, and separately as a hydroxyl beside two electrons that metals trap within 4.2 Å of the H, and a level takes the lower of those in each method unless it says otherwise. That second search mostly began by drawing two metals together as the O between them made way, or by making room for a lone pair on any Sn, Sb or Ge. It had no learned potential, hops or settling, so how fast its form arises is unknown, and charge 0 wasn't started from it. A formation energy has the Fermi level at the conduction edge, counts O from ½O₂ and H from ½H₂ at rest, and has Kumagai and Oba's correction for a charge's images. A level (q/q′) is the Fermi level at which those charges tie. Levels are counted from the same method's conduction edge in the perfect cell, with its atoms at rest, so a negative one is in the gap and a positive one in the band. That edge is at Γ, from a 2×2×2 mesh. Electrons that spread over more than a quarter of the atoms are the band's, and give no value. Atoms' shares and charges, lengths and harmonic wavenumbers are r²SCAN's. A free energy adds the ideal gas and three modes for each atom that comes or goes, and no other change in the film's vibrations or edges. To see whether the glass itself had relaxed, each full shell's form was undone, with any missing O put back in the best of up to 25 holes. A form one hop away wasn't, and may include such a gain. It's the end of one of the lowest few hops, and others may end lower. A metal counts as bonded to O and to H within 2.65 and 2.45 Å for In and 2.15 and 1.95 Å for Si. A bond to O is broken or made if it passes that by 0.15 Å on both sides. Coordinates are in Å from the O, the vacant site, the H or the middle of two H.", "film's_making": "The film is modelled by 6 cubic and periodic cells of 152 atoms, with no surface and no hydrogen of their own. They're fully oxidised (In at +3, Si at +4), so no cation dopes them, and they have no carriers. A learned potential cooled each from a melt, at 30 K/ps from 1,900 to 700 K, at no pressure. Its cations began mixed at random, and cells so small can't show whether they would separate. 1 more of this film's cells was dropped for beginning to crystallise. r²SCAN relaxed the cells to zero pressure, though a cube keeps a shear stress, mostly of 1 to 2 GPa, and aged them: it put a vacancy (neutral, and +2) or a proton at each O, or a hydride beside each metal atom, relaxed, undid that and relaxed again, and kept forms that were over 0.04 eV lower with no O–O or metal–metal bond. A wider search can still find lower ones. A sputtered or ALD film isn't made so, and its structure may differ.", "known_errors": "A random sample of defects was repeated, across some tens of amorphous oxides of In or Sn with various other cations. At the same structures, 34 r²SCAN levels differed in VASP by 0.03 eV, and 70 formation energies by 0.05 (root mean squares; 2 and 4% of the gap). From each method's conduction edge, 136 levels lay on average 0.53 eV higher in r²SCAN than in the RPA with G₀W₀'s edge, and 0.38 higher in HSE06 (20 and 14% of G₀W₀'s gap). DD-PBE0's and HISS's differed from the RPA's by 2 and 4% of it (root mean squares), though their gaps are 19 and 23% wider. None of those was a one-electron level, or that of a hydroxyl's own search. At 16 sites in ten oxides with other cations than In, Ga and Zn, about 50% more starts were added to r²SCAN's search for a hydroxyl at −1. Fourteen kept their energy within 0.05 eV. One came out 0.09 eV higher, and one 0.74 lower, which lowers its level by about a third of r²SCAN's gap. The following tests are of the same methods in amorphous In–Ga–Zn oxides. At 34 sites r²SCAN's search was repeated with twice the effort and another seed. Of their 60 forms, 49 kept their energy within 0.05 eV. Seven came out lower, by up to 0.4 eV (about 30% of r²SCAN's gap), and four higher, by up to 0.75. Forms in five compositions were relaxed again in cells eight times as large, in r²SCAN at the lower cutoff and with no new search. Some bare vacancies then gave their electrons to the band, and fell by 0.4 to 1.5 eV (30% of r²SCAN's gap or more), so the small cell can hold forms that a film wouldn't. They were all three neutral ones whose filled level lay within 0.3 eV of the conduction edge, three of 13 from there to 0.7, and seven of nine at +1 within 0.6, but none of 13 deeper forms. With electrons kept at the defect, 39 levels moved by 0.05 eV (root mean square; 4% of that gap), and 81 formation energies by 0.06, but 20 others, in which more than five atoms move over 0.5 Å, by 0.18 (15%). Those tests were made before the hydroxyl was searched at −1. With about twice the starts its energy stayed within 0.05 eV at 17 of 24 sites, fell at six, by up to 0.3 eV (about 25% of r²SCAN's gap), and rose at one, by 0.4. A site then also starts from the whole cell's other minima, which lowered about one in eight, by a median of 0.3 eV and up to 1.2. Others may be missed by as much. In cells eight times as large, 20 forms with two electrons trapped beside one H were relaxed again too. Five of the nine whose filled level lay over r²SCAN's conduction edge or within 0.3 eV of it gave them to the band, but none of 11 deeper ones. With their electrons kept, their levels moved by 0.05 eV (root mean square; 3% of r²SCAN's gap). With the hydroxyl, 13 r²SCAN levels differed in VASP by 0.02 eV (2% of the gap), and 11 lay on average 0.57 eV over the RPA's, HSE06's 0.36 over, DD-PBE0's 0.04 under and HISS's 0.06 over (19, 12, 1 and 2% of G₀W₀'s gap). The correction for images puts its whole charge at the H, which by a model of two point charges lowers its level by about 0.02 eV.", "lab_check": "Nothing that this method gives for defects in this film has been checked against measurements. Against six measured amorphous oxides with Sn or Mg, HSE06's gaps were on average 31% too narrow, and HISS's and DD-PBE0's 12 and 15% off (root mean squares). What follows is of the same method in oxides of In, Ga and Zn alone. We found no measured thermodynamic level or formation energy of this defect in an amorphous film, so those and their trends with composition are unchecked. r²SCAN and HSE06 make H a shallow donor in crystalline ZnO, In₂O₃ and β-Ga₂O₃, as H or muonium is observed to be, while DD-PBE0 and HISS put its (+1/−1) level 0.3 eV under β-Ga₂O₃'s conduction edge. In dense amorphous InGaZnO₄ each method makes the lowest H⁺ stabler than the lowest H⁻ up to the conduction edge, in all eight cells, and in HSE06 no neutral atom was stable at any of 58 sites, as measured carriers and muons imply. A hydroxyl beside two trapped electrons, which was searched after that check, is stabler than the cell's lowest H⁺ at the edge in one of them in DD-PBE0 and HISS, and in none in r²SCAN or HSE06. With no bar set, H⁻'s filled level there (at the 50 or so sites where it stood out from the valence band) was on average 27% shallower in HSE06 than a measured state that grows with H but may be OH's, and 3 to 6% deeper in HISS and DD-PBE0. Five of hydrogen's harmonic wavenumbers in crystalline ZnO and In₂O₃ were 5.3% from measured ones in r²SCAN (root mean square, with the stretches' anharmonicity taken out), which just misses our bar of 5%. HSE06's gap of amorphous InGaZnO₄ is 21% under measured ones, and DD-PBE0's and HISS's are 8 to 9% over.", "cell": {"atoms": "In56 Si4 O92", "side_Å": 12.56, "film's_density_g/cm³": 6.66}, "site": "cell 1, site 115, an O that was chosen at random, apart from its cell's others", "cell's_gap_eV": {"r²SCAN": 1.06, "HSE06": 2.05, "DD-PBE0": 2.76, "HISS": 3.02, "HSE06, relaxed": 2.12}, "calculated_static_permittivity_in_the_correction": 15.2, "charges": [{"charge": "+1", "starting_structures": "56, of which 12 went to another place or bonding", "hydrogen_is": "a hydroxyl", "hydrogen": [{"nearest_O_Å": 0.975, "next_O_Å": 2.11, "between_those_O_Å": 2.69, "nearest_O's_metals": "In at 2.23 Å (7 O), In at 2.25 Å (6 O), In at 2.29 Å (6 O)", "Bader_charge_e": 0.58}], "from_the_chosen_site_Å": 4.22, "film's_change": {"furthest_move": "O by 0.22 Å"}, "atoms_within_3.5_Å_xyz": "H 0.00 0.00 0.00; O -0.81 -0.45 -0.29; O 0.65 1.62 -1.18; O -0.05 1.25 1.78; In -0.25 0.17 -2.42; In -1.89 -0.19 1.65; O 1.07 -1.49 -1.84; In -0.24 -2.63 -0.38; In -0.59 2.62 0.19; O -0.78 -2.22 1.76; O 3.09 0.28 0.37; In 2.79 -1.52 -0.55; In 2.31 1.07 2.19; O -3.35 0.37 -0.15", "H's_wavenumbers_cm⁻¹": [3568, 966, 840], "formation_energy_eV": {"r²SCAN": -1.37, "HSE06": -1.24, "DD-PBE0": -0.94, "HISS": -0.89, "HSE06, relaxed": -1.21}, "of_which_the_images'_correction_in_r²SCAN_eV": 0.11, "to_add_for_a_free_energy_eV": {"for its H, against 0.05 bar of H₂": {"100 °C": 0.45, "250 °C": 0.57}}}, {"charge": "0", "searched_without": "any start from the hydroxyl beside trapped electrons, which with one electron may be a form too, and the lowest", "starting_structures": "2, of which 2 gave electrons to the conduction band", "no_form": "r²SCAN found none here, and the hybrids weren't tried."}, {"charge": "−1", "searched_as": "H⁻ on metal", "starting_structures": "45, of which 9 went to another place or bonding and 16 gave electrons to the conduction band", "hydrogen_is": "H on metal", "hydrogen": [{"nearest_O_Å": 2.303, "its_metals": "In at 1.93 Å (5 O), In at 1.97 Å (6 O), In at 2.16 Å (6 O)", "Bader_charge_e": -0.49}], "from_the_chosen_site_Å": 2.09, "film's_change": {"furthest_move": "O by 0.26 Å"}, "atoms_within_3.5_Å_xyz": "H 0.00 0.00 0.00; In 0.40 -0.53 1.81; In 1.21 -0.51 -1.47; In -1.79 1.09 -0.52; O -0.71 0.40 -2.15; O 2.17 -0.64 0.60; O -1.69 0.38 1.58; O -0.75 2.67 0.58; O 1.95 1.59 -1.30; O -1.05 -2.13 1.57; O 0.40 -2.43 -1.51; O -2.71 -1.05 -0.61; In -1.33 -2.76 -0.48; O 0.84 1.09 3.10", "H's_wavenumbers_cm⁻¹": [1400, 1256, 476], "highest_filled_Kohn–Sham_level_with_over_8%_on_H,_where_near_or_over_the_valence_edge_eV": {"r²SCAN": -0.42, "HSE06": -1.14, "DD-PBE0": -1.83, "HISS": -1.89, "HSE06, relaxed": -1.24}, "formation_energy_eV": {"r²SCAN": 2.2, "HSE06": 2.08, "DD-PBE0": 1.77, "HISS": 1.7, "HSE06, relaxed": 2.05}, "of_which_the_images'_correction_in_r²SCAN_eV": 0.1, "to_add_for_a_free_energy_eV": {"for its H, against 0.05 bar of H₂": {"100 °C": 0.31, "250 °C": 0.43}}}, {"charge": "−1", "searched_as": "a hydroxyl beside two trapped electrons", "starting_structures": "93, of which 74 gave electrons to the conduction band, 3 went to another place or bonding and 1 trapped their charge elsewhere in the film. The structure given was relaxed from a minimum of another search in this cell", "hydrogen_is": "a hydroxyl", "hydrogen": [{"nearest_O_Å": 0.982, "next_O_Å": 1.65, "between_those_O_Å": 2.57, "nearest_O's_metals": "In at 2.18 Å (7 O), In at 2.21 Å (6 O), In at 2.35 Å (6 O)", "Bader_charge_e": 0.58}], "trapped_electrons": {"of_the_highest_filled_level": "In with 5 O has 19% (and gains 0.54 e), In with 4 O has 16% (and gains 0.50 e)", "closest_of_those_metals": "In–In at 2.94 Å, against 3.63 in the perfect film"}, "from_the_chosen_site_Å": 3.43, "film's_change": {"furthest_move": "O by 1.79 Å", "move_over_0.5_Å": "1 O and 1 In", "bonds_broken": "4 In–O", "bonds_made": "4 In–O"}, "atoms_within_3.5_Å_xyz": "H 0.00 0.00 0.00; O -0.33 0.07 0.92; O 1.09 -0.43 -1.15; In 1.85 -0.80 0.98; In -0.24 1.08 -2.04; O 0.55 2.38 -0.39; In -1.80 -1.58 0.76; O 0.36 -2.37 0.74; O -1.44 -1.48 -1.56; In 0.40 1.91 1.81; In 0.31 -2.75 -1.40; O 2.25 0.90 2.16; O -1.76 2.15 1.68; O -2.57 1.29 -1.67", "H's_wavenumbers_cm⁻¹": [3302, 1103, 954], "trapped_electrons'_Kohn–Sham_level_eV": {"r²SCAN": 0.06, "HSE06": -0.38, "DD-PBE0": -1.03, "HISS": -0.82, "HSE06, relaxed": -0.51}, "formation_energy_eV": {"r²SCAN": 2.04, "HSE06": 1.87, "DD-PBE0": 1.58, "HISS": 1.7, "HSE06, relaxed": 1.83}, "of_which_the_images'_correction_in_r²SCAN_eV": 0.06, "to_add_for_a_free_energy_eV": {"for its H, against 0.05 bar of H₂": {"100 °C": 0.45}}, "relaxed_at_+1,_in_r²SCAN_at_the_lower_cutoff": {"over_the_form_given_at_+1_eV": 1.48, "film's_furthest_atom_from_its_first_place_Å": 1.61}}], "level_(+1/−1)_from_the_conduction_edge_eV": {"r²SCAN": 1.7, "HSE06": 1.56, "DD-PBE0": 1.26, "HISS": 1.3, "HSE06, relaxed": 1.52}, "that_level_with_each_form_at_−1_eV": {"searched as H⁻ on metal": {"r²SCAN": 1.78, "HSE06": 1.66, "DD-PBE0": 1.36, "HISS": 1.3, "HSE06, relaxed": 1.63}, "searched as a hydroxyl beside two trapped electrons": {"r²SCAN": 1.7, "HSE06": 1.56, "DD-PBE0": 1.26, "HISS": 1.3, "HSE06, relaxed": 1.52}}, "stable_charge_at_the_conduction_edge,_before_any_hop": {"r²SCAN": "+1", "HSE06": "+1", "DD-PBE0": "+1", "HISS": "+1", "HSE06, relaxed": "+1"}, "those_methods_agree_on_it": true, "notes": ["At charge +1, it settled outside the places or the bonding that were searched, and the values are for where it went.", "In the second form at −1, in r²SCAN, the highest filled level lies over the conduction edge or within 0.3 eV of it, so in a larger cell the band may take its electrons.", "In the second form at −1, the film doesn't go back once the defect is undone, but in r²SCAN stays 1.22 eV over where it began."], "note_on_the_runs": "A run of rough relaxations has up to four, with the time of all and the steps of the longest.", "run_times": ["rough r²SCAN relaxations of a search, in our DFT code, 60 runs (152 to 153 atoms): 55 to 2,118 s each on 4 vCPUs (AMD EPYC, AMD EPYC 9755, Intel Xeon).", "relaxations with a learned potential, and not DFT, 2 runs (153 atoms): 6 to 7 s each on one shared H100.", "r²SCAN relaxation and single point, in our DFT code, 5 runs (152 to 153 atoms): 135 to 435 s each on 8 vCPUs (AMD EPYC, Intel Xeon).", "single points in HSE06, DD-PBE0, HISS, with the search for lower states, in our DFT code, 4 runs (152 to 153 atoms): 34 to 40 s each on one H100.", "HSE06 relaxation and single point, in our DFT code, 4 runs (152 to 153 atoms): 20 to 31 s each on one H100.", "r²SCAN force constants by finite differences, in our DFT code, 3 runs (153 atoms): 263 to 690 s each on 8 vCPUs (AMD EPYC, Intel Xeon).", "the molecule H₂ in each method, in our DFT code (2 atoms): 55 s on one H200.", "single points in r²SCAN, HSE06, DD-PBE0, HISS, with the search for lower states, in our DFT code (152 atoms): 98 s on one H100.", "single points in HSE06, with the search for lower states, in our DFT code (152 atoms): 32 s on one H100."]}